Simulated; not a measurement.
{"material": "amorphous La₀.₈Y₀.₂O₁.₀₉N₀.₂₇ on monolayer MoSe₂", "family": "amorphous insulators on monolayer channels", "design": {"channel": "MoSe2", "host": "La", "guest": "Y", "share": 0.2, "nitrogen": 0.2}, "what": "one periodic stack of partly crystallised La₀.₈Y₀.₂O₁.₀₉N₀.₂₇ and monolayer MoSe₂, with two interfaces", "formula": "La36Mo12Y9H8N13O52Se24", "method": "A stack is periodic, with one perfect trigonal prismatic sheet of 12 formula units between the two faces of a film of the insulator. The film was melted and quenched alone by the learned potential PET-MAD, with every mass set to 25 u, and four hydrogens on each face, which extra anions balance (two H₂O in an oxide). Restraints kept it within 21 Å, the anions apart, and each hydrogen on an anion near its face. That potential, with D3's dispersion, laid the sheet on the film and set the stack's height. Then r²SCAN+rVV10 relaxed its atoms for up to about eight steps at Γ, and r²SCAN at one other k-point lined up the sheet and the film's middle by the potentials at their atoms. The insulator's edges are medians over 6 cells of the glass alone, which PET-MAD quenched and r²SCAN relaxed. They are from PBE0 with 1/ε∞ of exact exchange, in one snapshot of PET-MAD's zero-point and 300 K vibrations. The sheet is cut from the 2H crystal, as r²SCAN+rVV10 relaxes that. Its edges are the free sheet's in HSE06, each moved as spin–orbit coupling moves r²SCAN's. The code is our DFT code, but for the crystal, the spin–orbit shifts and the glass's ε∞, which are VASP's.", "check_against_measurements": {"summary": "This method failed its check, against 20 barriers for holes by photoemission on MoS₂ and WS₂ of one or more layers. A change of insulator was 1.31 eV off (root mean square), where 0.5 was allowed and predicting no change gives 1.28. The values were 1.0 eV off, and the worst, one each of TiO₂ and ZnO, 2.5 eV. Three changes of channel on silica were 0.95 eV off, against 0.57. Six conduction edges by internal photoemission were from 0.4 eV too low to 1.4 eV too high. These figures are from before hydrogen was tethered to the anions in the melt. The channel's gap, which the barrier for electrons subtracts, is unchecked, as are the density, the permittivity and the bonds.", "properties": {}}, "caveats": ["The barriers rest on the dipoles of the film's faces, which the potential and the assumed amount of hydrogen set, and the standard errors leave that out. The potential feels no long-range field, and nothing keeps a film unpolarised. So a stack's barriers are for the film's middle, between faces whose own can differ by 2 eV. An insulator that is grown on a sheet may meet it quite differently, and its screening of the sheet's gap isn't included.", "A stack has a gap if r²SCAN gives it over 0.3 eV at its one k-point. The others are averaged in, and the mean is unsound if they are the majority.", "By our own rule, a cell is partly crystallised if its cations' strongest Bragg peak is over half a perfect crystal's. Glassy ones have 0.15 to 0.4 of it, and some lie between.", "The hybrid's gaps of these glasses can miss those of real films by about 2 eV either way. Silica's is 9.9 eV against a measured 8.9 (Afanas'ev and Stesmans, 2000).", "The quick quench leaves defects in some films, such as molecules of water, or silicon with under four anions."], "this_stack": {"electron_barrier_ev": null, "hole_barrier_ev": null, "r2scan_gap_at_one_k_point_ev": 0.114}, "mean_of_all_stacks": {"electron_barrier_ev": null, "hole_barrier_ev": null, "percent_with_a_gap": 6.25}, "partly_crystallised": true, "strongest_bragg_peak_of_the_cations": 0.513, "closest_pair_across_without_hydrogen": {"atoms": "Se–La", "angstrom": 3.1}, "hydrogens_on_no_anion": 0, "oxygens_with_two_or_more_hydrogens": 0, "quench_ps": 15.6, "structure_from_learned_potential": {"lattice_angstrom": [[11.46, 0.0, 0.0], [-5.73, 9.924, 0.0], [0.0, 0.0, 25.722]], "sites_fractional": [["Mo", 0.1667, 0.6848, 0.0556], ["Se", 0.8322, 0.3506, 0.9897], ["Se", 0.8358, 0.3524, 0.1138], ["Mo", 0.3331, 0.0157, 0.0568], ["Se", 0.0005, 0.6864, 0.9917], ["Se", 0.9997, 0.6822, 0.121], ["Mo", 0.1635, 0.1823, 0.0563], ["Se", 0.8319, 0.8487, 0.9945], ["Se", 0.8324, 0.8505, 0.1219], ["Mo", 0.3336, 0.5172, 0.0552], ["Se", 0.9991, 0.1808, 0.9902], ["Se", 0.9986, 0.1856, 0.1202], ["Mo", 0.4984, 0.8495, 0.0557], ["Se", 0.1683, 0.5184, 0.9901], ["Se", 0.1653, 0.5157, 0.118], ["Mo", 0.5002, 0.3492, 0.0563], ["Se", 0.1647, 0.0161, 0.9934], ["Se", 0.1671, 0.0181, 0.1219], ["Mo", 0.6647, 0.6816, 0.0576], ["Se", 0.3328, 0.3476, 0.9923], ["Se", 0.3317, 0.3496, 0.1189], ["Mo", 0.8343, 0.0182, 0.0564], ["Se", 0.5009, 0.6832, 0.9917], ["Se", 0.4974, 0.6828, 0.1207], ["Mo", 0.6642, 0.1815, 0.0539], ["Se", 0.3334, 0.8505, 0.9918], ["Se", 0.3327, 0.8487, 0.1209], ["Mo", 0.8333, 0.5201, 0.0548], ["Se", 0.4962, 0.1816, 0.9911], ["Se", 0.5011, 0.1835, 0.1204], ["Mo", 0.9997, 0.8496, 0.0579], ["Se", 0.665, 0.5167, 0.9926], ["Se", 0.6664, 0.5152, 0.1213], ["Mo", 0.0016, 0.3489, 0.0533], ["Se", 0.6666, 0.0148, 0.9906], ["Se", 0.6654, 0.0161, 0.1191], ["La", 0.7824, 0.8367, 0.6258], ["La", 0.2039, 0.625, 0.4873], ["La", 0.5851, 0.492, 0.2986], ["La", 0.3571, 0.7213, 0.7167], ["O", 0.9975, 0.0442, 0.2485], ["La", 0.5823, 0.1554, 0.3346], ["O", 0.0097, 0.3208, 0.8268], ["N", 0.5746, 0.5312, 0.7831], ["O", 0.5791, 0.4303, 0.5295], ["La", 0.3064, 0.1905, 0.863], ["O", 0.5337, 0.3189, 0.8626], ["N", 0.0368, 0.0649, 0.8545], ["O", 0.8137, 0.5641, 0.8633], ["O", 0.5619, 0.2066, 0.4332], ["La", 0.497, 0.9003, 0.581], ["O", 0.9007, 0.9151, 0.3521], ["O", 0.9235, 0.1256, 0.4342], ["O", 0.2488, 0.1867, 0.5473], ["La", 0.4926, 0.9332, 0.4378], ["O", 0.374, 0.7098, 0.265], ["N", 0.8865, 0.3152, 0.6561], ["O", 0.543, 0.3022, 0.709], ["O", 0.1552, 0.306, 0.309], ["O", 0.7875, 0.0851, 0.2509], ["O", 0.8938, 0.6533, 0.3256], ["O", 0.8618, 0.7882, 0.7024], ["O", 0.798, 0.3672, 0.5195], ["O", 0.1326, 0.5924, 0.6873], ["O", 0.2891, 0.1675, 0.7732], ["N", 0.6343, 0.9568, 0.3466], ["O", 0.5159, 0.5679, 0.3666], ["N", 0.5807, 0.7911, 0.4493], ["La", 0.0213, 0.7273, 0.6939], ["O", 0.8542, 0.5048, 0.7291], ["O", 0.2418, 0.4763, 0.756], ["Y", 0.8161, 0.2081, 0.5759], ["Y", 0.2131, 0.8135, 0.8136], ["Y", 0.0697, 0.5078, 0.6121], ["O", 0.7381, 0.783, 0.8566], ["O", 0.3707, 0.989, 0.3727], ["Y", 0.5927, 0.8823, 0.2649], ["O", 0.0853, 0.4231, 0.4392], ["N", 0.4987, 0.0259, 0.2554], ["La", 0.9883, 0.3992, 0.7413], ["La", 0.365, 0.0721, 0.6913], ["N", 0.8433, 0.0248, 0.7552], ["Y", 0.3508, 0.1588, 0.409], ["Y", 0.9141, 0.4762, 0.3102], ["O", 0.7458, 0.2129, 0.7751], ["O", 0.3038, 0.3825, 0.6488], ["O", 0.306, 0.323, 0.4203], ["O", 0.6166, 0.1955, 0.6004], ["La", 0.1194, 0.1755, 0.6157], ["La", 0.7824, 0.9145, 0.4959], ["La", 0.7307, 0.2263, 0.2171], ["O", 0.6936, 0.36, 0.2798], ["La", 0.1404, 0.2509, 0.4813], ["La", 0.8435, 0.1144, 0.8348], ["La", 0.6731, 0.3757, 0.789], ["O", 0.961, 0.9655, 0.5615], ["O", 0.3382, 0.4058, 0.8664], ["O", 0.4174, 0.2468, 0.3284], ["O", 0.1457, 0.9284, 0.2916], ["O", 0.0262, 0.8326, 0.7976], ["Y", 0.6765, 0.7902, 0.3727], ["La", 0.2365, 0.161, 0.2733], ["O", 0.039, 0.3136, 0.5583], ["La", 0.9943, 0.8048, 0.4086], ["O", 0.1551, 0.0201, 0.4489], ["O", 0.3246, 0.5013, 0.4965], ["La", 0.5728, 0.5417, 0.8722], ["La", 0.9442, 0.8299, 0.878], ["La", 0.2756, 0.8141, 0.3158], ["N", 0.1491, 0.0201, 0.6668], ["La", 0.7057, 0.7633, 0.7628], ["La", 0.7045, 0.0691, 0.7005], ["O", 0.5878, 0.7909, 0.6959], ["N", 0.7954, 0.7224, 0.4504], ["N", 0.9632, 0.4192, 0.2318], ["O", 0.8318, 0.2839, 0.3546], ["O", 0.0622, 0.5972, 0.8192], ["O", 0.7416, 0.0143, 0.6147], ["O", 0.2536, 0.8607, 0.7338], ["O", 0.2958, 0.7123, 0.4084], ["La", 0.9081, 0.1246, 0.334], ["La", 0.4149, 0.5255, 0.5793], ["O", 0.1346, 0.5606, 0.3199], ["La", 0.1722, 0.951, 0.533], ["O", 0.465, 0.9427, 0.6651], ["N", 0.6259, 0.72, 0.5619], ["Y", 0.559, 0.2251, 0.5227], ["La", 0.7327, 0.4025, 0.6503], ["La", 0.5413, 0.5622, 0.4628], ["O", 0.3902, 0.4071, 0.2401], ["O", 0.239, 0.9439, 0.8822], ["La", 0.8313, 0.5895, 0.5261], ["O", 0.6953, 0.0782, 0.5048], ["O", 0.3475, 0.7317, 0.808], ["La", 0.2625, 0.4902, 0.3778], ["N", 0.9344, 0.6048, 0.6094], ["O", 0.6899, 0.7396, 0.2809], ["O", 0.29, 0.6528, 0.5805], ["La", 0.0517, 0.0217, 0.7532], ["Y", 0.9197, 0.8303, 0.2802], ["La", 0.2015, 0.4892, 0.2475], ["La", 0.2186, 0.5054, 0.842], ["O", 0.0523, 0.7181, 0.4859], ["La", 0.3828, 0.3889, 0.7346], ["La", 0.8422, 0.2714, 0.446], ["N", 0.3896, 0.9755, 0.5211], ["H", 0.9648, 0.4809, 0.2026], ["H", 0.4181, 0.424, 0.2041], ["H", 0.9318, 0.0649, 0.233], ["H", 0.4378, 0.0038, 0.2234], ["H", 0.9734, 0.581, 0.8295], ["H", 0.0551, 0.1334, 0.8837], ["H", 0.8184, 0.5117, 0.8917], ["H", 0.2775, 0.9321, 0.9138]]}, "structure_after_r2scan": {"lattice_angstrom": [[11.46, 0.0, 0.0], [-5.73, 9.924, 0.0], [0.0, 0.0, 25.722]], "sites_fractional": [["Mo", 0.2012, 0.7174, 0.0533], ["Se", 0.8668, 0.3826, 0.9882], ["Se", 0.8685, 0.3845, 0.1136], ["Mo", 0.3641, 0.0427, 0.0544], ["Se", 0.0303, 0.7155, 0.9893], ["Se", 0.03, 0.713, 0.1181], ["Mo", 0.195, 0.2193, 0.0541], ["Se", 0.8576, 0.8815, 0.9936], ["Se", 0.8583, 0.8809, 0.117], ["Mo", 0.3633, 0.5487, 0.0529], ["Se", 0.0382, 0.2214, 0.985], ["Se", 0.039, 0.2254, 0.1223], ["Mo", 0.5127, 0.8652, 0.0535], ["Se", 0.1992, 0.5505, 0.9871], ["Se", 0.1985, 0.5491, 0.118], ["Mo", 0.5379, 0.3848, 0.0533], ["Se", 0.1967, 0.0497, 0.9919], ["Se", 0.1979, 0.05, 0.1184], ["Mo", 0.6851, 0.6996, 0.0545], ["Se", 0.367, 0.3808, 0.9893], ["Se", 0.3681, 0.3829, 0.116], ["Mo", 0.8853, 0.0691, 0.0541], ["Se", 0.5277, 0.7099, 0.9876], ["Se", 0.5257, 0.7094, 0.1196], ["Mo", 0.6988, 0.2138, 0.0524], ["Se", 0.3618, 0.8803, 0.9874], ["Se", 0.3601, 0.8784, 0.1206], ["Mo", 0.8604, 0.5491, 0.0527], ["Se", 0.5302, 0.211, 0.9892], ["Se", 0.5321, 0.2136, 0.1176], ["Mo", 0.0295, 0.881, 0.0549], ["Se", 0.6975, 0.5468, 0.9875], ["Se", 0.6985, 0.5449, 0.1207], ["Mo", 0.0384, 0.3817, 0.0523], ["Se", 0.697, 0.0406, 0.991], ["Se", 0.6949, 0.0389, 0.1147], ["La", 0.8154, 0.8553, 0.6276], ["La", 0.1982, 0.6118, 0.4979], ["La", 0.5685, 0.4776, 0.2948], ["La", 0.3328, 0.702, 0.7162], ["O", 0.986, 0.0339, 0.2496], ["La", 0.5814, 0.1526, 0.3351], ["O", 0.9921, 0.2951, 0.8279], ["N", 0.5651, 0.5153, 0.7845], ["O", 0.5768, 0.413, 0.5216], ["La", 0.2882, 0.172, 0.8659], ["O", 0.5184, 0.3064, 0.8685], ["N", 0.0192, 0.0527, 0.856], ["O", 0.8036, 0.5558, 0.8637], ["O", 0.5564, 0.1937, 0.4323], ["La", 0.4856, 0.9123, 0.587], ["O", 0.8899, 0.9055, 0.3498], ["O", 0.9196, 0.1231, 0.4394], ["O", 0.2729, 0.1725, 0.5406], ["La", 0.4892, 0.9215, 0.4379], ["O", 0.3699, 0.7105, 0.2607], ["N", 0.864, 0.3004, 0.6567], ["O", 0.5349, 0.2735, 0.7149], ["O", 0.1407, 0.2996, 0.3112], ["O", 0.7838, 0.0878, 0.2511], ["O", 0.8941, 0.6535, 0.33], ["O", 0.8482, 0.7809, 0.7061], ["O", 0.7849, 0.3507, 0.5246], ["O", 0.1098, 0.57, 0.69], ["O", 0.2755, 0.1402, 0.7772], ["N", 0.6259, 0.9462, 0.3456], ["O", 0.4995, 0.5534, 0.3629], ["N", 0.611, 0.7702, 0.4499], ["La", 0.9938, 0.6976, 0.7036], ["O", 0.8309, 0.4792, 0.7311], ["O", 0.2211, 0.457, 0.7557], ["Y", 0.8091, 0.2026, 0.5774], ["Y", 0.1975, 0.7986, 0.8147], ["Y", 0.05, 0.4975, 0.6146], ["O", 0.7192, 0.7764, 0.8513], ["O", 0.3668, 0.9744, 0.3752], ["Y", 0.5878, 0.882, 0.2619], ["O", 0.0865, 0.4173, 0.4438], ["N", 0.4989, 0.0266, 0.2542], ["La", 0.9705, 0.3782, 0.7443], ["La", 0.3442, 0.0576, 0.6979], ["N", 0.8149, 0.0038, 0.7517], ["Y", 0.3446, 0.1465, 0.4111], ["Y", 0.9107, 0.474, 0.3127], ["O", 0.7281, 0.194, 0.7784], ["O", 0.344, 0.3804, 0.6491], ["O", 0.3048, 0.3187, 0.4261], ["O", 0.5922, 0.1646, 0.6001], ["La", 0.1579, 0.1942, 0.6118], ["La", 0.7919, 0.9354, 0.5036], ["La", 0.7316, 0.2285, 0.2146], ["O", 0.6925, 0.3614, 0.281], ["La", 0.1358, 0.2458, 0.4861], ["La", 0.8129, 0.0838, 0.8339], ["La", 0.6585, 0.3562, 0.7941], ["O", 0.9843, 0.9965, 0.5537], ["O", 0.3227, 0.3884, 0.8572], ["O", 0.4071, 0.2338, 0.3306], ["O", 0.1387, 0.9192, 0.2891], ["O", 0.0119, 0.8161, 0.7974], ["Y", 0.6644, 0.7736, 0.3653], ["La", 0.222, 0.1553, 0.2761], ["O", 0.0315, 0.3175, 0.5594], ["La", 0.9766, 0.8014, 0.4094], ["O", 0.1425, 0.0047, 0.4423], ["O", 0.3263, 0.5023, 0.5106], ["La", 0.5572, 0.5296, 0.8714], ["La", 0.9253, 0.8215, 0.8757], ["La", 0.2727, 0.8199, 0.3091], ["N", 0.1363, 0.0283, 0.667], ["La", 0.6725, 0.7432, 0.7575], ["La", 0.6922, 0.0733, 0.7001], ["O", 0.5381, 0.7186, 0.6808], ["N", 0.7506, 0.7346, 0.4454], ["N", 0.9629, 0.4223, 0.2338], ["O", 0.8302, 0.282, 0.3569], ["O", 0.0441, 0.581, 0.8163], ["O", 0.7267, 0.9974, 0.6085], ["O", 0.2284, 0.8395, 0.7342], ["O", 0.3139, 0.6963, 0.4218], ["La", 0.8986, 0.1181, 0.3354], ["La", 0.4502, 0.5753, 0.5996], ["O", 0.1357, 0.5683, 0.3221], ["La", 0.1647, 0.9386, 0.53], ["O", 0.4593, 0.9343, 0.6744], ["N", 0.6759, 0.6986, 0.5679], ["Y", 0.5435, 0.2085, 0.5222], ["La", 0.7085, 0.3848, 0.6534], ["La", 0.5071, 0.5219, 0.4659], ["O", 0.3687, 0.3887, 0.2391], ["O", 0.2146, 0.9238, 0.8835], ["La", 0.8062, 0.587, 0.5359], ["O", 0.6822, 0.0677, 0.5026], ["O", 0.3314, 0.7164, 0.8085], ["La", 0.2517, 0.4847, 0.379], ["N", 0.9159, 0.5902, 0.6142], ["O", 0.6835, 0.728, 0.2771], ["O", 0.2828, 0.6627, 0.5883], ["La", 0.0301, 0.0044, 0.7522], ["Y", 0.9122, 0.8215, 0.2785], ["La", 0.1991, 0.49, 0.2478], ["La", 0.1985, 0.4876, 0.8429], ["O", 0.0211, 0.7115, 0.4839], ["La", 0.3676, 0.3717, 0.7415], ["La", 0.8384, 0.2719, 0.4496], ["N", 0.3795, 0.9566, 0.5157], ["H", 0.9621, 0.4828, 0.2044], ["H", 0.3889, 0.3974, 0.202], ["H", 0.9209, 0.0592, 0.2363], ["H", 0.4378, 0.0136, 0.223], ["H", 0.9572, 0.5683, 0.8283], ["H", 0.0498, 0.1536, 0.858], ["H", 0.8099, 0.5044, 0.8924], ["H", 0.2587, 0.9131, 0.9136]]}, "definitions": "The barrier for holes is the channel's valence edge less the insulator's, and that for electrons is the insulator's conduction edge less the channel's. By our own rule, the glass's valence edge passes over one filled level for every 20 anions, which in oxides usually puts it 0.2 to 0.7 eV under the highest, and with nitrogen can put it further. Its conduction edge passes over up to as many empty levels that are spread over fewer than ten atoms.", "notes_on_the_results": {"why_null": "Most of this design's stacks have no gap, so charge can cross their interfaces and pin the line-up. The mean barriers are left null, as are those of each stack with no gap."}, "run_times": ["r²SCAN and HSE06 on the channel in our DFT code, 2 runs (3 to 12 atoms): 10 to 58 s each on 16 vCPUs (AMD EPYC).", "melt, quench and vibrations of the glass with PET-MAD, 6 runs (92 atoms): 670 to 2,050 s each on 4 vCPUs (AMD EPYC, Intel Xeon).", "r²SCAN relaxation of the glass in our DFT code, 6 runs (92 atoms): 387 to 1,083 s each on 16 vCPUs (AMD EPYC, Intel Xeon).", "levels of the glass in our DFT code, once with HSE06 and twice with dielectric-dependent PBE0, 6 runs (92 atoms): 293 to 588 s each on 16 vCPUs (AMD EPYC, Intel Xeon).", "melt and quench of the film with PET-MAD, 16 runs (118 atoms): 1,355 to 2,340 s each on 4 vCPUs (AMD EPYC).", "relaxation of the sheet on the film with PET-MAD and D3, 16 runs (154 atoms): 227 to 676 s each on 4 vCPUs (AMD EPYC, Intel Xeon).", "r²SCAN+rVV10 relaxation of the stack in our DFT code, 16 runs (154 atoms): 108 to 465 s each on 16 vCPUs (AMD EPYC, Intel Xeon)."]}